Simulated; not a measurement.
{"formula": "GaTaO4", "space_group": "Pnc2", "property": "Bader charges", "method": {"name": "r²SCAN, with Bader's analysis of the density", "program": "our DFT code", "known_error": "In our tests on over 100 crystals, our DFT code's and VASP's mean charges of an element differed by 0.01 e in the median, and by about 0.3 e at most, in perchlorates, where our DFT code's match a calculation with all the electrons."}, "notes": ["A Bader charge is not an oxidation state: in a salt it's usually smaller, and in an alloy it also counts how the atoms share the space.", "Our own script averages the atoms' charges, and gives any maximum of the density on a bond between two like atoms of a non-metal or metalloid to those atoms.", "The values leave out spin–orbit coupling.", "The remaining notes are on the crystal's structure and ground state.", "In a wide-gap oxide of Ti, V, Nb, Ta, Mo or W, the gap in r²SCAN is typically 0 to 15% below the measured edge of absorption, by our tests."], "caution": "The crystal's structure or ground state is in some doubt; see the notes after the results.", "structure": {"cell": {"a": 4.935, "b": 4.637, "c": 5.575}, "sites": [["Ga", "2a", 0, 0, 0], ["Ta", "2b", 0.5, 0, 0.3548], ["O", "4c", 0.1776, 0.2294, 0.2796], ["O", "4c", 0.3289, 0.7246, 0.5561]], "relaxed_in": "r²SCAN", "starting_structure": "a calculated one from the Materials Project"}, "values": {"mean_charges_e": {"Ga": 2.05, "Ta": 3.04, "O": -1.27}, "mean_basin_volumes_Å3": {"Ga": 7.1, "Ta": 9.0, "O": 11.9}}, "ground_state": {"method": "r²SCAN", "program": "our DFT code", "energy_above_hull_meV_per_atom": 27, "magnetic_order": "none"}, "notes_on_the_results": {"notes": ["The remaining notes are on the crystal's structure and ground state.", "The crystal lies 27 meV per atom above another structure of this formula, one built by analogy with a form of InTaO₄, in space group P2/c."]}, "run_times": {"this_property": ["Our DFT code, r²SCAN single point with Bader charges (12 atoms, 300 k-points): 21 s on 4 vCPUs (AMD EPYC)."]}}